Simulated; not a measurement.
{"formula": "Li2Y2USe6", "space_group": "C2/m", "property": "magnetic ground state among collinear orders", "method": {"name": "r²SCAN+rVV10", "program": "dft", "known_error": "On compounds of Ce, Yb and the actinides in our tests, it told rightly whether a magnet has a net moment or is an antiferromagnet in 29 of 41, and gave moments to 30 of 43 that have no magnetic order. Its competing phases and elements may have used any of our builds. Put on one zero, their energies agreed within 0.13 meV per atom in nine of ten, but about one magnetic run in fifty ended in another state."}, "notes": ["The moments are spins alone, and a site's is that within a sphere whose radius is about 0.4 of its atom's shortest bond.", "A label such as Se1 counts that element's sites, in the structure's order.", "The values with spin–orbit coupling rest on a further run, with no atom moved and the spins started along c. All the others leave it out. A small change in an actinide's spin doesn't show that the coupling matters little.", "A partly filled 5f shell has several states in r²SCAN, and a calculation can end in one that is up to 0.1 eV per atom above the lowest, with another gap and another ranking of the magnetic orders.", "The moments on uranium are the spins alone, without the orbital moment, which opposes the spin and is usually as large or larger. The real moments on uranium, and their order, may be quite different, or they may vanish.", "The fillings of the 5f orbitals in these states weren't compared, so some of the difference between them may not be a coupling of the spins.", "r²SCAN puts the filled 5f levels of uranium too high and the empty ones too low, so the real gap may be much wider than r²SCAN's.", "With spin–orbit coupling a gap in r²SCAN+rVV10 is usually too narrow, so it needn't be nearer the real one than the gap without."], "caution": "Some of these results are doubtful; see the notes after them.", "structure": {"cell": {"a": 7.076, "b": 12.274, "c": 6.794, "beta": 110.14}, "sites": [["Li", "4g", 0, 0.1696, 0], ["Y", "4h", 0, 0.3343, 0.5], ["U", "2c", 0, 0, 0.5], ["Se", "4i", 0.2445, 0, 0.2498], ["Se", "8j", 0.2462, 0.1679, 0.7506]], "relaxed_in": "r²SCAN+rVV10", "starting_structure": "a calculated one from the Alexandria database"}, "values": {"magnetic_order": "antiferromagnetic", "kind_of_order_is_decided_in_this_method": true, "net_moment_μB_per_formula_unit": 0.0, "site_moments_μB": {"U": [1.98, -1.98], "Se1": [0.03, -0.03]}, "with_spin_orbit": {"sizes_of_spin_moments_μB": {"U": 1.85}}, "without_it_on_the_same_k_points": {"sizes_of_spin_moments_μB": {"U": 1.98}}, "list_of_orders": [{"order": "the ground state's order (spins opposed in none of the U–U pairs at 6.81 Å and 2/3 at 7.06 Å)", "energy_meV_per_magnetic_atom": -45}, {"order": "spins opposed in all of the U–U pairs at 6.81 Å and 2/3 at 7.06 Å", "energy_meV_per_magnetic_atom": -44}, {"order": "parallel spins", "energy_meV_per_magnetic_atom": 0}, {"order": "spins opposed in all of the U–U pairs at 6.81 Å and none at 7.06 Å", "energy_meV_per_magnetic_atom": 0.6}]}, "ground_state": {"method": "r²SCAN+rVV10", "program": "dft", "energy_above_hull_meV_per_atom": 27}, "notes_on_the_results": {"notes": ["By their coarse meshes of k-points, the list's energies can be several meV off.", "Spins are parallel out to 6.79 Å, and opposed in 2/3 of the U–U pairs at 7.08 Å and in all at 7.95 Å. The spins form alternating (110) layers, 5.8 Å apart. With its spins parallel, the net moment is 2.00 μB per formula unit, which counts the spin outside the spheres too.", "This is the lowest state found from seven collinear starts. The list's distances and energies, per U, are from rougher runs with fewer k-points, on the structure relaxed from parallel spins. With the two compared states relaxed and with the full k-points, this state lies 49 meV per U below parallel spins. The list leaves out further states, from −0.4 up.", "In its magnetic order, a distortion strains the crystal by up to 0.3%, which is averaged out in the structure that is given.", "The ground state's band edges weren't searched for again with spin–orbit coupling, so its gap with that may be too wide."]}}